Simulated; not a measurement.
{"formula": "WTe2", "space_group": "P-6m2", "property": "Seebeck coefficient against doping and temperature", "of": {"carriers": "holes"}, "method": {"name": "Boltzmann equation at a constant relaxation time, on r²SCAN's bands with spin–orbit coupling and without rVV10", "program": "The DFT code and BoltzTraP2 26.3.1", "known_error": "In our tests on 18 doped crystals with gaps under 1 eV in r²SCAN, it missed 76 measured coefficients by 24 μV/K in the median, and nine in ten by under 100. Our checks add no k-points between the lines that a note describes, so a value can occasionally be off by several times what they show, above all where many bands cross near an edge, as in a supercell."}, "notes": ["Each mass is that of one parabolic band with as many holes and the same conductivity or Seebeck coefficient. Those are of the holes alone, and count the undoped crystal's own among them.", "While one sign of carrier conducts, the coefficient depends on how the relaxation time changes with energy, and not on its length. The second set of values has scattering in proportion to the density of states, which in doped crystals missed measurements by more, nearly always falling short, and sometimes had the wrong sign.", "The highest power factor is sought among the dopings of 10¹⁷ to 10²¹ per cm³ that give the coefficient the carriers' own sign, and leave the Fermi level within 0.5 eV of the gap.", "Doping only moves the Fermi level in the static crystal's bands, which is crude at 10²¹ per cm³. Phonon drag and polarons are left out, and whether the crystal can be so doped or so heated isn't calculated.", "The remaining notes are on the crystal's structure and ground state.", "Without spin–orbit coupling, a narrow gap in r²SCAN+rVV10 of a compound of Sb, Te, Hg or Tl can be too wide as well as too narrow.", "With spin–orbit coupling a gap in r²SCAN+rVV10 is usually too narrow, so it needn't be nearer the real one than the gap without."], "caution": "Some of these results are doubtful; see the notes after them.", "structure": {"cell": {"a": 3.543, "c": 28.902}, "sites": [["W", "1a", 0, 0, 0], ["W", "1d", "1/3", "2/3", 0.5], ["W", "2g", 0, 0, 0.2526], ["Te", "2g", 0, 0, 0.4378], ["Te", "2h", "1/3", "2/3", 0.0622], ["Te", "2i", "2/3", "1/3", 0.1904], ["Te", "2i", "2/3", "1/3", 0.3148]], "relaxed_in": "r²SCAN+rVV10", "starting_structure": "a calculated one from the Open Quantum Materials Database"}, "values": {"net_doping_per_cm3": [1e+18, 1e+19, 1e+20, 1e+21], "seebeck_coefficient_microvolt_per_K": {"300 K": [446, 257, 110, 31], "600 K": [554, 364, 183, 63], "900 K": [94, 396, 240, 100]}, "seebeck_coefficient_with_scattering_by_density_of_states_microvolt_per_K": {"300 K": [374, 179, 52, -2], "600 K": [470, 276, 103, 1], "900 K": [328, 330, 153, 16]}, "seebeck_coefficient_by_axis_microvolt_per_K": {"a": {"300 K": [446, 257, 110, 28], "600 K": [553, 363, 181, 59], "900 K": [112, 395, 237, 95]}, "c": {"300 K": [null, null, null, null], "600 K": [null, null, null, null], "900 K": [null, null, null, null]}}, "conductivity_over_relaxation_time_1e18_per_ohm_m_s": {"300 K": [0.053, 0.52, 4.7, 24], "600 K": [0.044, 0.43, 3.9, 23], "900 K": [0.12, 0.36, 3.2, 21]}, "conductivity_over_relaxation_time_by_axis_1e18_per_ohm_m_s": {"a": {"300 K": [0.079, 0.78, 7.0, 35], "600 K": [0.065, 0.64, 5.8, 33], "900 K": [0.17, 0.53, 4.8, 30]}, "c": {"300 K": [null, null, null, null], "600 K": [null, null, null, null], "900 K": [null, null, null, null]}}, "undoped_seebeck_coefficient_microvolt_per_K": {"600 K": -58, "900 K": -74}, "undoped_seebeck_coefficient_with_scattering_by_density_of_states_microvolt_per_K": {"600 K": 431, "900 K": 259}, "undoped_seebeck_coefficient_by_axis_microvolt_per_K": {"a": {"600 K": -27, "900 K": -52}, "c": {"600 K": -816, "900 K": null}}, "undoped_conductivity_over_relaxation_time_1e18_per_ohm_m_s": {"600 K": 0.0052, "900 K": 0.11}, "undoped_conductivity_over_relaxation_time_by_axis_1e18_per_ohm_m_s": {"a": {"600 K": 0.0075, "900 K": 0.16}, "c": {"600 K": 0.00062, "900 K": null}}, "undoped_carriers_of_each_sign_per_cm3": {"600 K": 6e+16, "900 K": 1.6e+18}, "fermi_level_below_the_valence_band_top_eV": {"300 K": [-0.07, 0.0, 0.09, 0.31], "600 K": [-0.2, -0.08, 0.06, 0.29], "900 K": [-0.31, -0.19, 0.0, 0.27]}, "conductivity_mass_in_electron_masses": {"300 K": [0.54, 0.54, 0.6, 1.2], "600 K": [0.65, 0.66, 0.72, 1.2], "900 K": [0.81, 0.82, 0.88, 1.3]}, "seebeck_mass_in_electron_masses": {"300 K": [0.69, 0.72, 0.87, 1.0], "600 K": [0.84, 0.84, 0.89, 1.1], "900 K": [0.94, 0.94, 0.97, 1.2]}, "highest_power_factor_over_relaxation_time_1e10_W_per_m_K2_s": {"300 K": 5.8, "600 K": 13, "900 K": 22}, "doping_at_that_power_factor_per_cm3": {"300 K": 7e+19, "600 K": 2e+20, "900 K": 4e+20}, "seebeck_coefficient_at_that_power_factor_microvolt_per_K": {"300 K": 128, "600 K": 154, "900 K": 149}, "gap_of_these_bands_eV": 0.77}, "ground_state": {"method": "r²SCAN+rVV10", "program": "dft", "energy_above_hull_meV_per_atom": 40, "magnetic_order": "none"}, "notes_on_the_results": {"notes": ["The undoped crystal's own electrons and holes change the coefficient by 10 μV/K or more up to 10¹⁹ per cm³ at 900 K, and the second set's often at heavier doping and lower temperature too. Those values hang on the gap, and on giving electrons and holes the same relaxation time. r²SCAN usually makes a gap too narrow.", "The bands have a gap of 0.77 eV, against a gap of 1.09 eV without spin–orbit coupling.", "The sums count the calculated bands' states within 1.2 eV of the band edges, with BoltzTraP2's limit on the Fermi function's argument (fd._FD_XMAX) set to 60. For the second set, our script finds the mean squared velocity at each energy in bins of 0.005 meV, on up to eight randomly shifted k-meshes.", "BoltzTraP2 interpolated the bands from 252 k-points that symmetry leaves distinct, and misses further points near the edges by about 2 meV. The crystal's lattice planes lie up to 28.9 Å apart, so each k-point near a band edge was put on a line of 16 across the zone, at right angles to those planes. As a check, the sums were repeated with lines of half as many, and with a Fourier series that is smoother from one line to the next, each time with other random shifts. That changes the given tables of Seebeck coefficients and conductivities by 5% or less, with a coefficient's size taken as at least 86 μV/K and at most 500. Any that it changes by over 5%, or doesn't give, is null, as is an axis's coefficient wherever its conductivity is. So is any mass or power factor that rests on one, or itself changes by over 10%, or whose best doping isn't settled.", "The undoped values hang on the gap, and the coefficient above all on the assumption that electrons and holes have the same relaxation time. At 600 and 900 K the two sets disagree even in its sign, so the bands alone don't settle it. At 600 K they hold only for a perfect crystal, since a real one's defects can outnumber so few carriers. At 300 K so few carriers cross the gap that they aren't given.", "The values without an axis are for grains of all orientations side by side. It can conduct under 5% as well along c as it does at best, so the coefficient there is of little use, and a few carriers of the other sign can set it.", "The remaining notes are on the crystal's structure and ground state.", "The crystal lies 40 meV per atom above another structure of this formula, one from the Materials Project in space group Pmn2_1."]}, "run_times": {"this_property": ["r²SCAN single point, 2 runs (12 atoms): 11 s (49 k-points) and 27 s (242 k-points) on 4 vCPUs (Intel Xeon).", "r²SCAN single point with band energies, 2 runs (12 atoms, 49 k-points): 13 s (bands at 6 k-points) and 43 s (bands at 39 k-points) on 4 vCPUs (Intel Xeon).", "r²SCAN+SOC single point with band energies, 2 runs (12 atoms, 49 k-points): 22 s (bands at 32 k-points) and 76 s (bands at 72 k-points) on 16 vCPUs.", "r²SCAN+SOC single point with band energies (12 atoms, 49 k-points, bands at 186 k-points): 6.8 min on 16 vCPUs (Intel Xeon).", "BoltzTraP2, band interpolation and Boltzmann transport, 3 runs (12 atoms, 34 bands): from 59 s (140 irreducible k-points) to 2.2 min (252 irreducible k-points) on 4 vCPUs (AMD EPYC), summing to 5.2 min.", "Together these used 2.7 vCPU-hours."]}}